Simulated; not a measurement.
{"formula": "Li2VF6", "space_group": "P4_2/mnm", "property": "lattice thermal conductivity", "of": {"temperature_K": 300}, "method": {"name": "the phonons' Boltzmann equation with three-phonon, four-phonon and isotope scattering but none by spins, and wave-like tunnelling between branches, on forces from r²SCAN+U", "program": "The DFT code, phono3py 4.13 and FourPhonon 1.3, with our own scripts for the force constants", "known_error": "In our test of r²SCAN near 300 K on 7 crystals with such strongly damped phonons, it was typically a factor of 1.4 from the measured value, and mostly too low. None of those was a metal or a magnet, or held hydrogen."}, "notes": ["The crystal is taken as perfectly ordered, and any mixing of its elements on one kind of site, as in a solid solution, would usually lower the conductivity, and greatly if their masses differ widely.", "The conductivity is a mean over directions, for the perfect lattice as it is at 0 K, whether or not that survives to this temperature.", "The force constants were fitted to the forces in 66 randomly displaced supercells, with Born charges found by perturbation theory with PBEsol+U, on the crystal as relaxed in that, with a U of 2.4 eV on V.", "The forces are those of the ferromagnetic state that was calculated, at 0 K. Heat that the spins carry is left out, and so is their scattering of phonons. That scattering would lower the lattice's part, above all where the spins are disordered. In our test at 300 K, MnF₂, MnO and MnTe, and NiO and Fe₂O₃ with a U, came out at 0.7 to 1.4 times their measured conductivities, but Cr₂O₃ at 3.4 times.", "The strongest bonds set the cubic forces' share, which says little of a loosely held atom.", "The carriers' medians are weighted by the heat that each mode carries, and that of the free path needn't be the product of the other two. These medians follow whichever modes still carry the heat, so more scattering can raise them.", "Branches are counted from the lowest at each wavevector.", "The phonons' mesh has 405 wavevectors, and a listed mode's share of the heat is that of all its equivalent wavevectors together. The modes nearest Γ also stand for the longer waves that the mesh misses, so their shares, and those of the lowest frequencies, depend on the mesh.", "Tunnelling between branches is in the conductivity, and is left out of the shares of the heat and of the medians.", "An element's sites are numbered in the order in which the structure lists them.", "The heat capacity and the diffusivity too are the vibrations' alone.", "Wavevectors q are in the reciprocal axes of the conventional cell.", "The remaining notes are on the crystal's structure and ground state.", "In our tests on five chlorides and bromides, the gap in r²SCAN with a U was up to 1.5 eV too narrow. We have tested no fluoride, whose gap may be several eV too narrow.", "r²SCAN+U can choose the wrong magnetic order, or give one to a crystal that really has none.", "A U can give moments to a compound with one d electron that really has none, as it does the metal SrVO₃, and VO₂, whose ions really pair."], "caution": "Some of these results are doubtful; see the notes after them.", "structure": {"cell": {"a": 4.566, "c": 8.921}, "sites": [["Li", "4e", 0, 0, 0.3321], ["V", "2a", 0, 0, 0], ["F", "4f", 0.2809, 0.2809, 0], ["F", "8j", 0.305, 0.305, 0.3453]], "relaxed_in": "r²SCAN+U (U = 1 eV on V)", "starting_structure": "a calculated one from the Materials Project"}, "values": {"conductivity_W_per_m_K": 2.8, "conductivity_by_axis_W_per_m_K": {"a": 2.9, "b": 2.9, "c": 2.4}, "isotopically_pure_conductivity_W_per_m_K": 2.8, "conductivity_in_100_nm_grains_W_per_m_K": 2.5, "conductivity_by_axis_within_one_100_nm_grain_W_per_m_K": {"a": 2.7, "b": 2.7, "c": 2.1}, "frequency_below_which_heat_is_carried_in_100_nm_grains_cm-1": {"50%": 91, "90%": 292}, "percent_of_heat_by_the_lowest_three_branches_in_100_nm_grains": 53, "lattice_thermal_diffusivity_mm2_per_s": 0.85, "isochoric_heat_capacity_MJ_per_m3_K": 3.24, "heat_carriers": {"median_free_path_nm": 5.7, "median_speed_km_per_s": 2.8, "median_lifetime_ps": 2.1, "percent_of_heat_capacity_that_carries_half_the_heat": 1.8}, "frequency_below_which_heat_is_carried_cm-1": {"50%": 83, "90%": 262}, "percent_of_heat_by_frequency_cm-1": {"0 to 50": 26, "50 to 100": 36, "100 to 150": 18, "150 to 200": 6, "200 to 250": 4, "250 to 300": 2, "300 to 350": 2, "350 to 400": 1, "400 to 450": 0, "450 to 500": 1, "over 500": 5}, "percent_of_heat_by_branch": {"1": 26, "2": 16, "3": 16, "4": 5, "5": 4, "6": 5, "7 to 54": 28}, "modes_that_carry_the_most_heat": [{"branch": 3, "at": "q = (1/9, 0, 0)", "equivalent_wavevectors": 4, "frequency_cm-1": 42, "speed_km_per_s": 5.0, "lifetime_ps": 7.9, "percent_of_heat": 3.7}, {"branch": 1, "at": "q = (1/9, 0, 0)", "equivalent_wavevectors": 4, "frequency_cm-1": 27, "speed_km_per_s": 3.3, "lifetime_ps": 18, "percent_of_heat": 3.6}, {"branch": 1, "at": "q = (1/9, 0, 1/5)", "equivalent_wavevectors": 8, "frequency_cm-1": 35, "speed_km_per_s": 3.2, "lifetime_ps": 10, "percent_of_heat": 3.3}, {"branch": 3, "at": "q = (1/9, 0, 1/5)", "equivalent_wavevectors": 8, "frequency_cm-1": 59, "speed_km_per_s": 5.0, "lifetime_ps": 3.7, "percent_of_heat": 2.8}, {"branch": 1, "at": "q = (1/9, 1/9, 0)", "equivalent_wavevectors": 4, "frequency_cm-1": 30, "speed_km_per_s": 2.7, "lifetime_ps": 17, "percent_of_heat": 2.0}, {"branch": 2, "at": "q = (0, 0, 1/5)", "equivalent_wavevectors": 2, "frequency_cm-1": 25, "speed_km_per_s": 3.3, "lifetime_ps": 20, "percent_of_heat": 1.9}, {"branch": 1, "at": "q = (0, 0, 1/5)", "equivalent_wavevectors": 2, "frequency_cm-1": 25, "speed_km_per_s": 3.3, "lifetime_ps": 20, "percent_of_heat": 1.9}, {"branch": 1, "at": "q = (1/9, 1/9, 1/5)", "equivalent_wavevectors": 8, "frequency_cm-1": 39, "speed_km_per_s": 2.9, "lifetime_ps": 7.9, "percent_of_heat": 1.8}], "heat_capacity_weighted_anharmonic_linewidth_percent_of_frequency": 6.2, "cubic_forces_at_classical_thermal_displacements_percent_of_harmonic": 20, "four_phonon_percent_of_heat_carrying_phonons_scattering": 14, "tunnelling_percent_of_conductivity": 20}, "ground_state": {"method": "r²SCAN+U", "program": "dft", "energy_above_hull_meV_per_atom": 0, "magnetic_order": "ferromagnetic", "kind_of_order_is_decided_in_this_method": false}, "notes_on_the_results": {"notes": ["The conductivity would be 15% higher without four-phonon scattering, and unchanged in the relaxation-time approximation.", "Our own correction for the longest sound waves, which phono3py's mesh samples poorly, gives 9% of the conductivity.", "The grains' walls are taken to scatter every phonon. The conductivity in grains includes 0.54 W/(m K) of tunnelling, which was calculated again with the walls' scattering added to the modes' widths. The values by axis within one grain include tunnelling.", "Tunnelling isn't calculated again for the mean values without four-phonon scattering and with one isotope of each element, but is held at 0.54 W/(m K).", "By the fitted force constants, the lowest optical mode at Γ is 67 cm⁻¹, moving the atoms mostly perpendicular to c, with 100% of its kinetic energy on F (59% on F2 and 41% on F1); and the lowest mode of the waves that double the cell, at Z, is 60 cm⁻¹, moving the atoms mostly perpendicular to c, with 63% of its kinetic energy on F (40% on F2 and 23% on F1) and 29% on V. A mode can be low because its atoms are heavy, so these shares needn't show which atom is held most loosely.", "At 300 K its phonons are strongly damped. Heat then also shifts their frequencies, which is left out, and can change the value by a third or more.", "A separate calculation of its harmonic spectrum, by frozen waves, found no imaginary mode at its own wavevectors.", "The remaining notes are on the crystal's structure and ground state.", "The magnetic order is undecided, since the lowest states are too close to rank with confidence."]}, "run_times": {"this_property": ["Drawing of randomly displaced supercells: 2 s on 4 vCPUs (AMD EPYC).", "r²SCAN+U single point, 70 runs (spin-polarised): from 28 s (54 atoms, 12 k-points) to 3.6 min (90 atoms, 3×3×3 k-mesh) on 16 vCPUs (AMD EPYC), summing to 74 min.", "PBEsol+U single point, 5 runs (18 atoms, spin-polarised): from 7 s (36 k-points, light settings) to 21 s (192 k-points) on 4 vCPUs (AMD EPYC), summing to 55 s.", "PBEsol+U search for the lowest filling of the orbitals, 2 runs (18 atoms, 18 k-points, spin-polarised, light settings): 7 to 73 s each on 4 vCPUs (AMD EPYC).", "PBEsol+U relaxation (18 atoms, 75 k-points, spin-polarised, 5 steps): 15 s on 4 vCPUs (AMD EPYC).", "PBEsol+U single point with band energies (18 atoms, 192 k-points, bands at 58 k-points, spin-polarised): 10 s on 16 vCPUs (AMD EPYC).", "PBEsol+U single point with band energies (18 atoms, 192 k-points, bands at 15 k-points, spin-polarised): 16 s on 4 vCPUs (AMD EPYC).", "PBEsol+U DFPT permittivity and Born charges with their ground state (18 atoms, 72 k-points, further k-points of its own for the field's response, spin-polarised): 35 s on 16 vCPUs (AMD EPYC).", "phono3py and FourPhonon, phonon Boltzmann transport with three-phonon scattering and randomly sampled four-phonon processes, after a fit of force constants to given forces (18 atoms, 405 three-phonon q-points): 3.4 min on 16 vCPUs (AMD EPYC).", "Together these used 21 vCPU-hours."]}}